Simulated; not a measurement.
{"formula": "Zr4AuSnC2", "space_group": "P-6m2", "property": "electric field gradients and quadrupole couplings", "method": {"name": "r²SCAN", "program": "dft", "known_error": "These runs use the DFT code's usual PAW data, as the ground state did."}, "notes": ["The gradients are for atoms at rest. Vzz is the tensor's principal value of largest size. A coupling is the size of eQVzz/h, for the isotope's tabulated quadrupole moment Q (Stone, IAEA, INDC(NDS)-0833, 2021). A site's number counts its element's sites in the structure's order.", "Spin–orbit coupling is left out, which can move the gradients at and beside Au and Sn. In our tests it moved some heavy elements' by next to nothing, and Bi's in Bi₂Se₃ by over half.", "At Zr1, Zr2, Sn and C, a coarser mesh of k-points may change the gradient by up to a quarter, or by 0.04 × 10²¹ V/m² where it is small.", "The gradients are those of the magnetic state, whose order, uneven filling of the orbitals or slight distortion can give a site a gradient or an asymmetry that the structure's symmetry forbids. Where it makes a site's atoms differ, the largest is given. An NQR line leaves out the hyperfine field of that order, which would split it."], "caution": "The crystal's structure or ground state is in some doubt; see the notes after the results.", "values": {"sites": {"Zr1": {"Vzz_1e21_V_per_m2": 3.52, "asymmetry": 0.0, "isotope": "91Zr", "quadrupole_coupling_size_MHz": 15.0, "highest_NQR_line_MHz": 4.49}, "Zr2": {"Vzz_1e21_V_per_m2": 1.94, "asymmetry": 0.0, "isotope": "91Zr", "quadrupole_coupling_size_MHz": 8.24, "highest_NQR_line_MHz": 2.47}, "Au": {"Vzz_1e21_V_per_m2": -30.8, "asymmetry": 0.0, "Vzz_axis": "along c", "isotope": "197Au", "quadrupole_coupling_size_MHz": 407, "highest_NQR_line_MHz": 203}, "Sn": {"Vzz_1e21_V_per_m2": -33.6, "asymmetry": 0.0}, "C": {"Vzz_1e21_V_per_m2": 0.1, "asymmetry": 0.0}}}, "structure": {"cell": {"a": 3.358, "c": 14.385}, "sites": [["Zr", "2g", 0, 0, 0.3314], ["Zr", "2h", "1/3", "2/3", 0.1554], ["Au", "1a", 0, 0, 0], ["Sn", "1d", "1/3", "2/3", 0.5], ["C", "2i", "2/3", "1/3", 0.2443]], "relaxed_in": "r²SCAN", "starting_structure": "a calculated one from the Open Quantum Materials Database"}, "ground_state": {"method": "r²SCAN", "program": "dft", "energy_above_hull_meV_per_atom": 44, "magnetic_order": "ferromagnetic", "kind_of_order_is_decided_in_this_method": false}, "notes_on_the_results": {"notes": ["By Löwdin's projections in the DFT code, Au's d orbitals hold 9.60 electrons, and dxy + dx²−y² − (dxz + dyz)/2 − dz² is +0.07, with z along the axis of Vzz. These counts move charge from anions to cations, so they compare only between sites with like neighbours, and to about 0.03 electron. A positive imbalance makes Vzz more positive, but uneven p orbitals, which aren't counted, often outweigh it.", "The gradient at Au is less sure than the known error says. Those of linear gold(I) were 11 to 38% too small, and those of square-planar gold(III) up to 1.9 mm/s off, most of all where the measured one is near zero.", "The remaining notes are on the crystal's structure and ground state.", "The magnetic order is undecided, since a rougher run with opposed spins, which are slight within the atomic spheres, ended near or below parallel spins and wasn't followed up. DFT often gives a metal weak moments that the real one lacks, so this one's may not be real."]}, "run_times": {"this_property": ["r²SCAN single point with electric field gradients (8 atoms, 3,456 k-points, spin-polarised): 4.0 min on 4 vCPUs (Intel Xeon).", "r²SCAN single point with electric field gradients on a coarser k-mesh as a check (8 atoms, 1,805 k-points, spin-polarised): 2.3 min on 4 vCPUs (Intel Xeon).", "r²SCAN single point (8 atoms, 900 k-points, spin-polarised): 88 s on 4 vCPUs (AMD EPYC).", "Together these used 31 vCPU-minutes."]}}